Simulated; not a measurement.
{"formula": "K2Sc2Bi2Se", "space_group": "I4/mmm", "property": "orbital make-up of the electronic states", "method": {"name": "r²SCAN+rVV10, with Löwdin's projections of the states", "program": "our DFT code", "known_error": "In our tests on 61 crystals, our DFT code and VASP agreed within 0.05 eV on a centre and 1 point on a share nine times in ten, but another choice of orbitals often changes a share by 10 to 60% of itself, and typically moves a centre by 0.1 eV, or by 0.3 for an early metal's d and 0.7 for a metal's p."}, "notes": ["Our DFT code projects the states on free atoms' orbitals, made orthogonal by Löwdin's method, and our own script averages over energy, so counts and shares are approximate.", "A shell's centre is the mean energy of the middle 80% of its filled states, over all its element's atoms, and its marks are the means around their 10% and 90% points. Its count includes its share of the bonds, so a formally empty shell has one too.", "Energies are from the Fermi level, and states are counted down to −17 eV. A shell may have gaps between its marks, so its centre is a mean and needn't be a level. Weight in a distant band can pull a mark far out, and the centre too.", "Densities of states are of both spins, and are converged to about 5%, except beside narrow peaks and in dips. Those at the Fermi level are averaged over about 0.1 eV, so beside a steep edge they take in its tail.", "The empty d shell of K isn't projected on, though those of Ca, Sr and Ba are. So the other atoms' figures take in part of that weight, and can read up to about a fifth higher than they would beside one of those three.", "The rest of the states lies in shells that aren't named, such as most elements' outer s, or in no orbital, as between the atoms. Most metals' empty p shells aren't projected on, so their neighbours' counts and shares take in part of that weight.", "The d shell of Sc is wide enough to take in part of the neighbours' states, so its weight in the filled states and at the Fermi level can be too high.", "These states are calculated without spin–orbit coupling, which would split Bi 6p and Se 4p."], "structure": {"cell": {"a": 5.074, "c": 17.761}, "sites": [["K", "4e", 0, 0, 0.1817], ["Sc", "4c", 0, 0.5, 0], ["Bi", "4e", 0, 0, 0.3898], ["Se", "2a", 0, 0, 0]], "relaxed_in": "r²SCAN+rVV10", "starting_structure": "a calculated one from the Alexandria database"}, "values": {"filled_shells": {"K 3p": {"electrons_per_atom": 6.0, "centre_eV": -15.06, "lower_mark_eV": -15.2, "upper_mark_eV": -14.9}, "Sc 3d": {"electrons_per_atom": 1.8, "centre_eV": -2.54, "lower_mark_eV": null, "upper_mark_eV": -0.9}, "Bi 6s": {"electrons_per_atom": 1.8, "centre_eV": -10.31, "lower_mark_eV": -10.6, "upper_mark_eV": -9.4}, "Bi 6p": {"electrons_per_atom": 4.2, "centre_eV": -1.68, "lower_mark_eV": -2.9, "upper_mark_eV": -0.5}, "Se 4p": {"electrons_per_atom": 4.7, "centre_eV": -4.66, "lower_mark_eV": -5.6, "upper_mark_eV": -3.3}}, "states_at_the_fermi_level_per_eV_per_atom": 0.18, "mean_states_per_eV_per_atom_in_ranges_from_the_fermi_level": {"−1.5 to 0 eV": 0.46, "−0.3 to 0 eV": 0.28, "0 to 0.3 eV": 0.16, "0 to 1.5 eV": 0.67}, "shares_at_the_fermi_level_percent": {"Bi 6p": 59, "Sc 3d": 28, "Se 4p": 5, "Bi 6s": 1, "the rest": 8}, "states_at_the_fermi_level_per_eV_per_atom_of_its_element": {"Sc 3d": 0.18, "Bi 6s": 0.007, "Bi 6p": 0.38, "Se 4p": 0.058}}, "ground_state": {"method": "r²SCAN+rVV10", "program": "our DFT code", "energy_above_hull_meV_per_atom": 38, "magnetic_order": "none"}, "notes_on_the_results": {"notes": ["Part of Sc 3d lies far down, among the s bands, which pull its lower mark down to −7.7 eV, so that isn't given as a value.", "Within 1.5 eV of the Fermi level the density of states, per eV and atom and averaged over about 0.1 eV, is highest (1.63) at the lower end of that range. Within 1.5 eV of the Fermi level it is lowest (0.15) at −1.00 eV.", "The remaining notes are on the crystal's structure and ground state.", "Spin–orbit coupling takes the ground state's density of states at the Fermi level from 0.18 to 0.11 per eV per atom."]}, "run_times": {"this_property": ["Our DFT code, r²SCAN+rVV10 single point with density of states (7 atoms, 7×7×7 k-mesh, 14×14×14 k-mesh for the density of states): 27 s on 16 vCPUs (Intel Xeon)."]}}